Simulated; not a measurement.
{"formula": "AgNO2", "space_group": "Imm2", "property": "Seebeck coefficient against doping and temperature", "of": {"carriers": "electrons"}, "method": {"name": "Boltzmann equation at a constant relaxation time, on r²SCAN's bands with spin–orbit coupling and without rVV10", "program": "The DFT code and BoltzTraP2 26.3.1", "known_error": "In our only tests with gaps over 1 eV in r²SCAN, on three oxides and TiCoSb, whose gaps reach 2.2 eV, it fell short of all 14 measured coefficients, typically by a third."}, "notes": ["BoltzTraP2 interpolated the bands from 365 k-points that symmetry leaves distinct, and misses further points near the edges by about 1 meV.", "Each mass is that of one parabolic band with as many electrons and the same conductivity or Seebeck coefficient. Those are of the electrons alone, and count the undoped crystal's own among them.", "While one sign of carrier conducts, the coefficient depends on how the relaxation time changes with energy, and not on its length. The second set of values has scattering in proportion to the density of states, which in doped crystals missed measurements by more, nearly always falling short, and sometimes had the wrong sign.", "Doping only moves the Fermi level in the static crystal's bands, which is crude at 10²¹ per cm³. Phonon drag and polarons are left out, and whether the crystal can be so doped or so heated isn't calculated.", "The remaining notes are on the crystal's structure and ground state.", "r²SCAN+rVV10 puts Cu's and Ag's filled d levels too high, so such a compound's gap is typically 0.8 to 1.5 eV too narrow, and can close."], "caution": "Some of these results are doubtful; see the notes after them.", "structure": {"cell": {"a": 3.159, "b": 6.336, "c": 5.115}, "sites": [["Ag", "2a", 0, 0, 0], ["N", "2a", 0, 0, 0.4414], ["O", "4d", 0, 0.1662, 0.5738]], "relaxed_in": "r²SCAN+rVV10", "starting_structure": "a measured one from the Crystallography Open Database"}, "values": {"net_doping_per_cm3": [1e+18, 1e+19, 1e+20, 1e+21], "seebeck_coefficient_microvolt_per_K": {"300 K": [-662, -464, -271, -102], "600 K": [-745, -547, -350, -160], "900 K": [-734, -587, -390, -195]}, "seebeck_coefficient_with_scattering_by_density_of_states_microvolt_per_K": {"300 K": [-600, -402, -214, -81], "600 K": [-704, -506, -311, -134], "900 K": [-706, -555, -358, -168]}, "seebeck_coefficient_by_axis_microvolt_per_K": {"a": {"300 K": [-672, -474, -281, -110], "600 K": [-757, -558, -361, -170], "900 K": [-783, -602, -405, -210]}, "b": {"300 K": [-600, -402, -206, -30], "600 K": [-668, -470, -272, -83], "900 K": [-228, -510, -319, -130]}, "c": {"300 K": [-661, -464, -270, -100], "600 K": [-740, -542, -344, -153], "900 K": [-720, -576, -378, -181]}}, "conductivity_over_relaxation_time_1e18_per_ohm_m_s": {"300 K": [0.015, 0.15, 1.5, 13], "600 K": [0.013, 0.13, 1.3, 12], "900 K": [0.013, 0.12, 1.2, 12]}, "conductivity_over_relaxation_time_by_axis_1e18_per_ohm_m_s": {"a": {"300 K": [0.019, 0.19, 1.9, 19], "600 K": [0.018, 0.18, 1.8, 18], "900 K": [0.019, 0.18, 1.8, 18]}, "b": {"300 K": [0.0028, 0.028, 0.26, 1.1], "600 K": [0.0014, 0.014, 0.14, 0.84], "900 K": [0.0013, 0.0092, 0.089, 0.65]}, "c": {"300 K": [0.023, 0.22, 2.2, 20], "600 K": [0.02, 0.2, 2.0, 18], "900 K": [0.018, 0.17, 1.7, 16]}}, "undoped_seebeck_coefficient_microvolt_per_K": {"900 K": 100}, "undoped_seebeck_coefficient_with_scattering_by_density_of_states_microvolt_per_K": {"900 K": 56}, "undoped_seebeck_coefficient_by_axis_microvolt_per_K": {"a": {"900 K": -440}, "b": {"900 K": 864}, "c": {"900 K": 138}}, "undoped_conductivity_over_relaxation_time_1e18_per_ohm_m_s": {"900 K": 0.0041}, "undoped_conductivity_over_relaxation_time_by_axis_1e18_per_ohm_m_s": {"a": {"900 K": 0.0038}, "b": {"900 K": 0.0024}, "c": {"900 K": 0.0061}}, "undoped_carriers_of_each_sign_per_cm3": {"900 K": 1.5e+17}, "fermi_level_above_the_conduction_band_bottom_eV": {"300 K": [-0.13, -0.07, -0.01, 0.09], "600 K": [-0.33, -0.21, -0.08, 0.06], "900 K": [-0.53, -0.36, -0.18, 0.03]}, "conductivity_mass_in_electron_masses": {"300 K": [1.9, 1.9, 1.9, 2.1], "600 K": [2.1, 2.1, 2.1, 2.3], "900 K": [2.3, 2.3, 2.3, 2.4]}, "seebeck_mass_in_electron_masses": {"300 K": [3.7, 3.7, 3.7, 3.7], "600 K": [3.5, 3.5, 3.5, 3.3], "900 K": [3.2, 3.2, 3.2, 3.1]}, "highest_power_factor_over_relaxation_time_1e10_W_per_m_K2_s": {"300 K": 15, "600 K": 32, "900 K": 44}, "doping_at_that_power_factor_per_cm3": {"300 K": 5e+20, "600 K": 9e+20, "900 K": 1e+21}, "seebeck_coefficient_at_that_power_factor_microvolt_per_K": {"300 K": -146, "600 K": -166, "900 K": -195}, "gap_of_these_bands_eV": 1.36}, "ground_state": {"method": "r²SCAN+rVV10", "program": "dft", "energy_above_hull_meV_per_atom": 103, "magnetic_order": "none"}, "notes_on_the_results": {"notes": ["The undoped crystal's own electrons and holes change the coefficient by 10 μV/K or more up to 10¹⁸ per cm³ at 900 K, and the second set's often at heavier doping and lower temperature too. Those values hang on the gap, and on giving electrons and holes the same relaxation time. r²SCAN usually makes a gap too narrow. HSE06 gives these bands a gap of 2.65 eV.", "The bands have a gap of 1.36 eV, against a gap of 1.37 eV without spin–orbit coupling.", "Within 0.3 eV of their bottom, the conduction bands have minima at the zone-boundary point k = (0.5, 0, 0.5) (2 valleys). Here k is in the reciprocal axes of the conventional cell. Valleys with a barrier of under 15 meV between them count as one.", "The undoped values hang on the gap, and the coefficient above all on the assumption that electrons and holes have the same relaxation time. At 300 and 600 K the gap is too wide for the sums to give them.", "The values without an axis are for grains of all orientations side by side. It can conduct under 5% as well along b as it does at best, so the coefficient there is of little use, and a few carriers of the other sign can set it.", "The highest power factor is sought among the dopings of 10¹⁷ to 10²¹ per cm³ that give the coefficient the carriers' own sign, and leave the Fermi level within 0.5 eV of the gap. At 900 K it is still rising at one of those limits.", "The remaining notes are on the crystal's structure and ground state.", "Its volume ends 9% smaller and its cell's a ends 10% shorter than in the measured structure from which it began, which is beyond the usual error.", "The crystal's strongest bonds, judged by their lengths, formed chains before its relaxation, and now form a three-dimensional network."]}, "run_times": {"this_property": ["r²SCAN single point, 2 runs (4 atoms): 6 s (192 k-points) and 8 s (720 k-points) on 4 vCPUs (AMD EPYC).", "r²SCAN single point with band energies, 3 runs (4 atoms, 192 k-points): from 5 s (bands at 45 k-points) to 10 s (bands at 229 k-points) on 4 vCPUs (AMD EPYC), summing to 22 s.", "r²SCAN+SOC single point with band energies (4 atoms, 192 k-points, bands at 120 k-points): 13 s on 4 vCPUs (AMD EPYC).", "r²SCAN+SOC single point with band energies (4 atoms, 192 k-points, bands at 285 k-points): 8 s on 16 vCPUs (AMD EPYC).", "BoltzTraP2, band interpolation and Boltzmann transport (4 atoms, 6 bands, 365 irreducible k-points): 8 s on 4 vCPUs (AMD EPYC).", "BoltzTraP2, band interpolation and search for valleys (4 atoms, 6 bands, 365 irreducible k-points): 5 s on 4 vCPUs (AMD EPYC).", "Together these used 6.3 vCPU-minutes."]}}